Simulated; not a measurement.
{"step": "cyclo[C(CH2CH3)CH(O)CHCHCHCH]* → PhEt* + O*", "abbreviations": {"PhEt": "ethylbenzene, C8H10"}, "face": "Ru(10-11)", "about": "Part of a network of reactions for the thermal atomic layer deposition of Ru on itself. The slab was cut from the crystal at rev-vdW-DF2's lattice (a = 2.711, c = 4.276 Å), and is 6.5 Å thick, with its lowest 50% of atoms held. In rev-vdW-DF2 its surface energy is 10% above that of the lowest face that was tried, (0001). In rev-vdW-DF2's tests of this slab with Cl, CO and an adatom, a finer k-mesh than the energies' moved an energy of adsorption by up to 0.02 eV (1.0%), a wider cell (where the site was the same) by 0.008 eV (0.4%), and more held layers by 0.09 eV (4.8%), where the percentages are of those energies' mean size.", "method": "Plane-wave PAW DFT in our DFT code. rev-vdW-DF2 made the structures and vibrations, from starts that learned potentials proposed, and r²SCAN+rVV10, optB88-vdW and RPBE are single points on those structures. optB88-vdW is close kin to rev-vdW-DF2, so their agreement shows little, and RPBE has no dispersion, so it binds large fragments too weakly. A star marks what is adsorbed. Each fragment is alone in its cell on a clean face, where a film that grows is crowded and rough. Energies are electronic, with no zero-point energy unless they say so. The slab is Ru56, with its lowest 28 atoms held, in a cell of 0.93 nm² by 25 Å, with a dipole correction. Its k-mesh is 2×2 shifted for structures and 3×3 for energies, which are extrapolated from a Gaussian smearing of 0.2 eV. Each energy had a search for lower electronic states. rev-vdW-DF2's also tested for a magnet, and the other methods have spin only where it found one. Wavenumbers are with the slab held still, so by the reduced mass the stretch of a bond to one of its atoms is too low, by up to about half where that atom is much the lighter. Reactants and products are each at their lowest found, and apart, from runs that aren't among those timed here. Atoms count as bonded within 1.22 times the sum of their covalent radii plus 0.1 Å, and hollows of different stacking aren't told apart.", "search": "The learned potential PET-MAD began 18 scans and 40 guesses with the bonds half made, and refined the lowest, which it also tried at 24 other places. Another learned potential climbed from 32 copies of the lowest tops. DFT tried 4 of the lowest paths, and a lower one may exist. Moves between sites and conformers are taken to be faster than the step. One calculator jumped between all these structures, which is the likely cause of any warning on its trajectory's energy.", "known_errors": ["Against 15 barriers of small molecules on Ru, Rh, Ir and NiAl, derived from measurements (three are those of functionals that match molecular beams, one of them RPBE), the mean absolute error was 0.41 eV (46% of the mean size) in rev-vdW-DF2, 0.50 (55%) in r²SCAN+rVV10, 0.35 (39%) in optB88-vdW and 0.16 (18%) in RPBE. On average rev-vdW-DF2 put the 7 from the gas 0.56 eV (77%) too low, the 5 splittings on the surface 0.29 eV (31%) too low and the 3 recombinations 0.28 eV (22%) too high. In rev-vdW-DF2, 29 differences between them of over 0.2 eV (0.87 on average) were 58% off, and 86% had the right sign. So rev-vdW-DF2 missed our pass mark (0.2 eV and 25%, with differences under 50% off and 85% right in sign). RPBE met it. Trends between faces are barely tested. No measured case had a halogen, a precursor or a large ligand, or was on Mo or a silicide.", "A random 162 steps were searched again on PET-MAD alone, about three times as hard and from another seed. In rev-vdW-DF2 its top was over 0.1 eV lower (about 14% of a typical barrier) in 24, and that much higher in 11. Only 10 of the lower ones were converged saddles that lead to the products, and those were at most 0.5 eV lower.", "As a test of the program alone, VASP made r²SCAN+rVV10 single points on the same structures for 1099 steps of smaller fragments without spin. Its barriers differed from our DFT code's by a mean 0.004 eV (0.6% of their mean size), and by at most 0.03."], "outcome": "The top is a saddle that was converged on DFT's forces, with a negative curvature along its mode. DFT relaxations from its two sides gave the structures before and after it. Those could stop at 0.05 eV/Å, so either may be a shelf and no true minimum.", "top_above_the_reactants_eV": {"rev-vdW-DF2": 0.45, "r²SCAN+rVV10": 0.59, "optB88-vdW": 0.38, "RPBE": 0.31, "range": "0.28 eV, 65% of their mean size (0.21 eV without RPBE)"}, "reaction_energy_eV": {"rev-vdW-DF2": -1.27, "r²SCAN+rVV10": -1.32, "optB88-vdW": -1.2, "RPBE": -1.23, "range": "0.12 eV, 10% of their mean size (0.12 eV without RPBE)", "signs": "agree"}, "rates": {"about": "By transition-state theory, at kT/h over the highest in free energy of the top and the two sides, with no tunnelling, diffusion or count of equivalent paths. Where two fragments meet, a constant is per site, and is to be multiplied by both coverages. The adsorbate's atoms vibrate harmonically on a rigid slab, with imaginary modes and those under 50 cm⁻¹ raised to that, which understates the entropy of what is loosely bound.", "°C": [200, 300, 400], "forward": {"rev-vdW-DF2_zero_point_change_to_the_top_eV": -0.02, "rev-vdW-DF2_prefactor_over_the_top_at_300_°C_per_s": "7.4e+12", "log10_rate_constant_per_s": {"rev-vdW-DF2": [8.2, 9.1, 9.7], "r²SCAN+rVV10": [6.8, 7.9, 8.7], "optB88-vdW": [9.0, 9.7, 10.2], "RPBE": [9.7, 10.3, 10.8], "range": [2.9, 2.4, 2.1], "range_without_RPBE": [2.2, 1.8, 1.5]}}, "backward": {"rev-vdW-DF2_zero_point_change_to_the_top_eV": 0.05, "rev-vdW-DF2_prefactor_over_the_top_at_300_°C_per_s": "8.4e+12", "log10_rate_constant_per_s": {"rev-vdW-DF2": [-5.9, -2.6, -0.3], "r²SCAN+rVV10": [-8.0, -4.3, -1.7], "optB88-vdW": [-4.4, -1.4, 0.8], "RPBE": [-4.0, -1.0, 1.1], "range": [4.0, 3.3, 2.8], "range_without_RPBE": [3.6, 2.9, 2.5]}}}, "in_rev-vdW-DF2": {"apart": {"cyclo[C(CH2CH3)CH(O)CHCHCHCH]*": "C to 1 Ru (×5); O to 2 Ru", "PhEt*": "C to 1 Ru (×4); C to 2 Ru (×2)", "O*": "O to 3 Ru"}, "along_the_path": {"before": {"eV_against_the_top_on_the_structures_mesh": -0.21, "parting_C17–O19_Å": 1.48, "bonded": "C to 1 Ru (×5); O to 2 Ru"}, "top": {"eV_against_the_top_on_the_structures_mesh": 0.0, "parting_C17–O19_Å": 1.83, "bonded": "C to 1 Ru (×5); O to 2 Ru"}, "after": {"eV_against_the_top_on_the_structures_mesh": -1.4, "parting_C17–O19_Å": 2.96, "bonded": "C to 1 Ru (×5); O to 3 Ru"}}, "at_the_top": {"bonds_to_the_slab_Å": {"C8–Ru(s)": [2.22], "C9–Ru(s)": [2.17], "C11–Ru(s)": [2.26], "C13–Ru(s)": [2.17], "C15–Ru(s)": [2.21], "O19–Ru(s)": [2.05, 2.07]}, "own_bonds_Å": {"C1–C5": 1.53, "C5–C8": 1.52, "C8–C9": 1.45, "C9–C11": 1.46, "C11–C13": 1.46, "C13–C15": 1.44, "C8–C17": 1.47, "C15–C17": 1.46}, "bader_charge_e": -0.98, "bader_charges_e": {"C1": 0.03, "C5": 0.06, "C8": -0.09, "C9": -0.12, "C11": -0.11, "C13": -0.11, "C15": -0.11, "C17": 0.17, "O19": -0.85}, "work_function_eV": {"clean": 5.2, "with_it": 4.15}, "d_band_centre_of_the_bonded_atoms_when_clean_eV": -1.38, "largest_move_of_a_slab_atom_Å": 0.14, "wavenumbers_cm-1": "423i 58 82 104 124 146 212 219 320 332 349 372 395 428 475 487 524 548 644 701 740 766 806 836 852 901 921 936 954 1031 1041 1075 1081 1127 1131 1213 1266 1283 1301 1324 1355 1365 1380 1394 1408 1444 1447 2854 2935 2940 2976 2994 3003 3009 3023 3041 3060", "structure_Å": "C1 0.00 0.00 4.41; H2 -1.06 0.05 4.71; H3 0.52 0.86 4.86; H4 0.43 -0.91 4.84; C5 0.14 0.00 2.88; H6 -0.36 -0.90 2.47; H7 1.20 -0.10 2.59; C8 -0.46 1.24 2.24; C9 -1.90 1.28 2.09; H10 -2.45 0.39 2.42; C11 -2.65 2.52 1.96; H12 -3.67 2.52 2.36; C13 -1.88 3.76 2.09; H14 -2.41 4.65 2.43; C15 -0.44 3.74 2.20; H16 0.04 4.64 2.58; C17 0.29 2.49 2.42; H18 0.99 2.50 3.27; O19 1.71 2.50 1.27; Ru(s) -1.05 1.08 0.10; Ru(s) -3.29 2.51 -0.21; Ru(s) -1.06 3.96 0.10; Ru(s) 1.54 3.88 -0.26; Ru(s) 1.54 1.15 -0.27"}}, "run_times": ["a search for a fragment's poses with the learned potential PET-MAD (75 atoms): 694 s on 16 vCPUs (Intel Xeon).", "a search for a step's saddles with the learned potential PET-MAD (75 atoms): 2,355 s on 16 vCPUs (Intel Xeon).", "rev-vdW-DF2 search for a saddle and its ends in our DFT code, with the learned potential PET-MAD choosing the steps, 2 runs (75 atoms): 744 to 1,119 s each on 16 vCPUs (Intel Xeon).", "rev-vdW-DF2 relaxation of a slab in our DFT code (56 atoms): 27 s on 16 vCPUs (AMD EPYC).", "rev-vdW-DF2 single point on a slab in our DFT code, with a search for lower electronic states, 3 runs (56 to 75 atoms): 19 to 829 s each on 16 vCPUs (AMD EPYC, Intel Xeon).", "r²SCAN+rVV10 single point on a slab in our DFT code, with a search for lower electronic states, 2 runs (56 to 75 atoms): 107 to 131 s each on 16 vCPUs (AMD EPYC).", "optB88-vdW single point on a slab in our DFT code, with a search for lower electronic states, 2 runs (56 to 75 atoms): 53 to 68 s each on 16 vCPUs (AMD EPYC, Intel Xeon).", "RPBE single point on a slab in our DFT code, with a search for lower electronic states, 2 runs (56 to 75 atoms): 29 to 55 s each on 16 vCPUs (AMD EPYC, Intel Xeon).", "searches for saddles and their ends with a learned potential, and not DFT (75 atoms): 18 s on one shared H100.", "rev-vdW-DF2 force constants of an adsorbate by finite differences in our DFT code, 4 runs (75 atoms): 383 to 1,537 s each on 16 vCPUs (AMD EPYC, Intel Xeon)."]}